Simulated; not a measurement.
{"formula": "Na3BeAlSi2O8", "space_group": "P2_12_12", "property": "Seebeck coefficient against doping and temperature", "of": {"carriers": "holes"}, "method": {"name": "Boltzmann equation at a constant relaxation time, on r²SCAN's bands with spin–orbit coupling", "program": "The DFT code and BoltzTraP2 26.3.1", "known_error": "In our only tests with gaps over 1 eV in r²SCAN, on three oxides and TiCoSb, whose gaps reach 2.2 eV, it fell short of all 14 measured coefficients, typically by a third."}, "notes": ["BoltzTraP2 interpolated the bands from 151 k-points that symmetry leaves distinct, and misses further points near the edges by about 1 meV.", "Each mass is that of one parabolic band with as many holes and the same conductivity or Seebeck coefficient.", "While one sign of carrier conducts, the coefficient depends on how the relaxation time changes with energy, and not on its length. The second set of values has scattering in proportion to the density of states, which in doped crystals missed measurements by more, nearly always falling short, and sometimes had the wrong sign.", "Doping only moves the Fermi level in the static crystal's bands, which is crude at 10²¹ per cm³. Phonon drag and polarons are left out, and whether the crystal can be so doped or so heated isn't calculated.", "The remaining notes are on the crystal's structure and ground state.", "The gap in r²SCAN is typically 20 to 30% too narrow, by our tests."], "caution": "Some of these results are doubtful; see the notes after them.", "values": {"net_doping_per_cm3": [1e+18, 1e+19, 1e+20, 1e+21], "seebeck_coefficient_microvolt_per_K": {"300 K": [806, 607, 408, 205], "600 K": [822, 623, 424, 220], "900 K": [831, 632, 433, 230]}, "seebeck_coefficient_with_scattering_by_density_of_states_microvolt_per_K": {"300 K": [821, 623, 425, 227], "600 K": [836, 637, 438, 234], "900 K": [839, 641, 442, 238]}, "seebeck_coefficient_by_axis_microvolt_per_K": {"a": {"300 K": [807, 608, 409, 206], "600 K": [823, 624, 425, 222], "900 K": [832, 634, 435, 232]}, "b": {"300 K": [805, 607, 408, 205], "600 K": [820, 621, 422, 218], "900 K": [826, 627, 428, 225]}, "c": {"300 K": [772, 574, 375, 175], "600 K": [865, 668, 470, 278], "900 K": [944, 746, 548, 354]}}, "conductivity_over_relaxation_time_1e18_per_ohm_m_s": {"300 K": [0.0056, 0.056, 0.56, 5.5], "600 K": [0.0047, 0.047, 0.46, 4.5], "900 K": [0.0037, 0.037, 0.37, 3.5]}, "conductivity_over_relaxation_time_by_axis_1e18_per_ohm_m_s": {"a": {"300 K": [0.0083, 0.083, 0.83, 8.2], "600 K": [0.007, 0.07, 0.69, 6.7], "900 K": [0.0056, 0.056, 0.55, 5.3]}, "b": {"300 K": [0.0084, 0.084, 0.84, 8.2], "600 K": [0.0069, 0.069, 0.69, 6.6], "900 K": [0.0054, 0.054, 0.54, 5.1]}, "c": {"300 K": [0.00017, 0.0017, 0.017, 0.15], "600 K": [0.00013, 0.0014, 0.013, 0.13], "900 K": [0.00016, 0.0016, 0.016, 0.16]}}, "fermi_level_below_the_valence_band_top_eV": {"300 K": [-0.19, -0.13, -0.07, 0.0], "600 K": [-0.41, -0.29, -0.17, -0.05], "900 K": [-0.65, -0.47, -0.29, -0.11]}, "conductivity_mass_in_electron_masses": {"300 K": [5.0, 5.0, 5.0, 5.1], "600 K": [6.0, 6.0, 6.1, 6.3], "900 K": [7.6, 7.6, 7.6, 8.0]}, "seebeck_mass_in_electron_masses": {"300 K": [11, 11, 11, 10], "600 K": [6.3, 6.3, 6.3, 5.7], "900 K": [4.5, 4.5, 4.5, 4.2]}, "highest_power_factor_over_relaxation_time_1e10_W_per_m_K2_s": {"300 K": 23, "600 K": 22, "900 K": 19}, "doping_at_that_power_factor_per_cm3": {"300 K": 1e+21, "600 K": 1e+21, "900 K": 1e+21}, "seebeck_coefficient_at_that_power_factor_microvolt_per_K": {"300 K": 205, "600 K": 220, "900 K": 230}, "gap_of_these_bands_eV": 5.08}, "structure": {"cell": {"a": 6.843, "b": 7.173, "c": 7.282}, "sites": [["Na", "2a", 0, 0, 0.0332], ["Na", "4c", 0.2488, 0.213, 0.6765], ["Be", "2a", 0, 0, 0.4319], ["Al", "2b", 0, 0.5, 0.9648], ["Si", "4c", 0.2359, 0.8025, 0.7402], ["O", "4c", 0.0438, 0.6975, 0.8291], ["O", "4c", 0.0822, 0.1638, 0.2928], ["O", "4c", 0.174, 0.914, 0.5573], ["O", "4c", 0.2036, 0.4607, 0.1048]], "relaxed_in": "r²SCAN", "starting_structure": "a calculated one from the Materials Project"}, "ground_state": {"method": "r²SCAN", "program": "dft", "energy_above_hull_meV_per_atom": 0, "magnetic_order": "none"}, "notes_on_the_results": {"notes": ["The bands have a gap of 5.08 eV, against a gap of 5.08 eV without spin–orbit coupling.", "Within 0.3 eV of their top, the valence bands have maxima at Γ (one valley), at the zone-boundary point k = (0, 0, 0.5) (one valley, 0.02 eV lower), at the zone-boundary point k = (0.5, 0.5, 0.5) (one valley, 0.03 eV lower), at the zone-boundary point k = (0.5, 0.5, 0.5) (one valley, shared by 2 bands, 0.23 eV lower) and further off at other points. Here k is in the reciprocal axes of the conventional cell. Valleys with a barrier of under 15 meV between them count as one.", "The values without an axis are for grains of all orientations side by side. It can conduct under 5% as well along c as it does at best, so the coefficient there is of little use.", "The highest power factor is sought among the dopings of 10¹⁷ to 10²¹ per cm³ that give the coefficient the carriers' own sign, and leave the Fermi level within 0.5 eV of the gap. At 300, 600 and 900 K it is still rising at one of those limits."]}, "run_times": {"this_property": ["r²SCAN+SOC single point with band energies, 3 runs (30 atoms, 36 k-points): from 27 s (bands at 23 k-points) to 2.2 min (bands at 126 k-points) on 16 vCPUs (AMD EPYC), summing to 3.3 min.", "BoltzTraP2, band interpolation and Boltzmann transport (30 atoms, 28 bands, 151 irreducible k-points): 7 s on 4 vCPUs (AMD EPYC).", "BoltzTraP2, band interpolation and search for valleys (30 atoms, 28 bands, 151 irreducible k-points): 3 s on 4 vCPUs (AMD EPYC).", "Together these used 54 vCPU-minutes."]}}